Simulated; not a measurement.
{"formula": "BaSrAg2As2", "space_group": "P-3m1", "property": "Seebeck coefficient against doping and temperature", "of": {"carriers": "holes"}, "method": {"name": "Boltzmann equation at a constant relaxation time, on r²SCAN's bands with spin–orbit coupling and without rVV10", "program": "The DFT code and BoltzTraP2 26.3.1", "known_error": "In our tests on 18 doped crystals with gaps under 1 eV in r²SCAN, it missed 76 measured coefficients by 24 μV/K in the median, and nine in ten by under 100. Our checks add no k-points between the lines that a note describes, so a value can occasionally be off by several times what they show, above all where many bands cross near an edge, as in a supercell."}, "notes": ["Each mass is that of one parabolic band with as many holes and the same conductivity or Seebeck coefficient. Those are of the holes alone, and count the undoped crystal's own among them.", "The values without an axis are for grains of all orientations side by side.", "While one sign of carrier conducts, the coefficient depends on how the relaxation time changes with energy, and not on its length. The second set of values has scattering in proportion to the density of states, which in doped crystals missed measurements by more, nearly always falling short, and sometimes had the wrong sign.", "Doping only moves the Fermi level in the static crystal's bands, which is crude at 10²¹ per cm³. Phonon drag and polarons are left out, and whether the crystal can be so doped or so heated isn't calculated."], "caution": "Some of these results are doubtful; see the notes after them.", "values": {"net_doping_per_cm3": [1e+18, 1e+19, 1e+20, 1e+21], "seebeck_coefficient_microvolt_per_K": {"300 K": [280, 152, 58, null], "600 K": [229, 249, 108, null], "900 K": [99, 208, 148, null]}, "seebeck_coefficient_with_scattering_by_density_of_states_microvolt_per_K": {"300 K": [172, 52, 26, null], "600 K": [36, 130, 52, null], "900 K": [21, 94, 75, null]}, "seebeck_coefficient_by_axis_microvolt_per_K": {"a": {"300 K": [277, 151, 58, null], "600 K": [222, 249, 109, null], "900 K": [92, 206, 150, null]}, "c": {"300 K": [319, 162, 52, null], "600 K": [313, 249, 96, null], "900 K": [198, 238, 126, null]}}, "conductivity_over_relaxation_time_1e18_per_ohm_m_s": {"300 K": [0.17, 1.3, 11, null], "600 K": [0.23, 1.2, 11, null], "900 K": [1.1, 1.6, 10, null]}, "conductivity_over_relaxation_time_by_axis_1e18_per_ohm_m_s": {"a": {"300 K": [0.23, 1.8, 16, null], "600 K": [0.32, 1.7, 15, null], "900 K": [1.6, 2.3, 14, null]}, "c": {"300 K": [0.034, 0.32, 2.7, null], "600 K": [0.05, 0.3, 2.5, null], "900 K": [0.22, 0.36, 2.2, null]}}, "undoped_seebeck_coefficient_microvolt_per_K": {"300 K": -189, "600 K": 62, "900 K": 78}, "undoped_seebeck_coefficient_with_scattering_by_density_of_states_microvolt_per_K": {"300 K": -396, "600 K": -91, "900 K": 10}, "undoped_seebeck_coefficient_by_axis_microvolt_per_K": {"a": {"300 K": -193, "600 K": 51, "900 K": 70}, "c": {"300 K": -134, "600 K": 220, "900 K": 186}}, "undoped_conductivity_over_relaxation_time_1e18_per_ohm_m_s": {"300 K": 0.0036, "600 K": 0.18, "900 K": 1.1}, "undoped_conductivity_over_relaxation_time_by_axis_1e18_per_ohm_m_s": {"a": {"300 K": 0.0051, "600 K": 0.25, "900 K": 1.5}, "c": {"300 K": 0.00064, "600 K": 0.035, "900 K": 0.21}}, "undoped_carriers_of_each_sign_per_cm3": {"300 K": 6700000000000000.0, "600 K": 8.7e+17, "900 K": 6.6e+18}, "fermi_level_below_the_valence_band_top_eV": {"300 K": [-0.01, 0.07, 0.24, null], "600 K": [-0.08, 0.02, 0.22, null], "900 K": [-0.07, -0.02, 0.19, null]}, "conductivity_mass_in_electron_masses": {"300 K": [0.17, 0.22, 0.25, null], "600 K": [0.22, 0.23, 0.26, null], "900 K": [0.25, 0.25, 0.28, null]}, "seebeck_mass_in_electron_masses": {"300 K": [0.19, 0.29, 0.42, null], "600 K": [0.32, 0.35, 0.43, null], "900 K": [0.39, 0.39, 0.44, null]}, "highest_power_factor_over_relaxation_time_1e10_W_per_m_K2_s": {"300 K": 4.3, "600 K": 13, "900 K": 23}, "doping_at_that_power_factor_per_cm3": {"300 K": 4e+19, "600 K": 8e+19, "900 K": 1e+20}, "seebeck_coefficient_at_that_power_factor_microvolt_per_K": {"300 K": 92, "600 K": 121, "900 K": 132}, "with_a_coefficient_of_at_least_100_microvolt_per_K": {"highest_power_factor_over_relaxation_time_1e10_W_per_m_K2_s": {"300 K": 4.3}, "doping_at_that_power_factor_per_cm3": {"300 K": 4e+19}, "seebeck_coefficient_at_that_power_factor_microvolt_per_K": {"300 K": 100}}, "gap_of_these_bands_eV": 0.26}, "structure": {"cell": {"a": 4.565, "c": 8.581}, "sites": [["Ba", "1a", 0, 0, 0], ["Sr", "1b", 0, 0, 0.5], ["Ag", "2d", "1/3", "2/3", 0.2671], ["As", "2d", "1/3", "2/3", 0.7402]], "relaxed_in": "r²SCAN+rVV10", "starting_structure": "a calculated one from the Open Quantum Materials Database"}, "ground_state": {"method": "r²SCAN+rVV10", "program": "dft", "energy_above_hull_meV_per_atom": 0, "magnetic_order": "none"}, "notes_on_the_results": {"notes": ["The undoped crystal's own electrons and holes change the coefficient by 10 μV/K or more up to 10¹⁸ per cm³ at 600 K and up to 10¹⁹ at 900 K, and the second set's often at heavier doping and lower temperature too. Those values hang on the gap, and on giving electrons and holes the same relaxation time. r²SCAN usually makes a gap too narrow. HSE06 gives these bands a gap of 0.52 eV.", "The bands have a gap of 0.26 eV, against a gap of 0.31 eV without spin–orbit coupling.", "Within 0.3 eV of their top, the valence bands have maxima at Γ (one valley) and at Γ (one valley, 0.09 eV lower).", "The sums count the calculated bands' states within 1.2 eV of the band edges, with BoltzTraP2's limit on the Fermi function's argument (fd._FD_XMAX) set to 60. For the second set, our script finds the mean squared velocity at each energy in bins of 0.005 meV, on up to eight randomly shifted k-meshes.", "BoltzTraP2 interpolated the bands from 377 k-points that symmetry leaves distinct, and misses further points near the edges by about 1 meV. The crystal's lattice planes lie up to 8.6 Å apart, so each k-point near a band edge was put on a line of 20 across the zone, at right angles to those planes. As a check, the sums were repeated with lines of half as many, and with a Fourier series that is smoother from one line to the next, and on a coarser mesh of the interpolated bands, each time with other random shifts. That changes the given tables of Seebeck coefficients and conductivities by 5% or less, with a coefficient's size taken as at least 86 μV/K and at most 500.", "The undoped values hang on the gap, and the coefficient above all on the assumption that electrons and holes have the same relaxation time. At 600 K the two sets disagree even in its sign, so the bands alone don't settle it. At 300 K they hold only for a perfect crystal, since a real one's defects can outnumber so few carriers.", "A null Seebeck coefficient at one doping is where the Fermi level would lie over 0.5 eV beyond the gap, which wasn't calculated.", "The highest power factor is sought among the dopings of 10¹⁷ to 10²¹ per cm³ that give the coefficient the carriers' own sign, and leave the Fermi level within 0.5 eV of the gap. At 300 K its coefficient is under 100 μV/K in size, so the carriers' own conduction of heat would leave a poor thermoelectric.", "The remaining notes are on the crystal's structure and ground state.", "In r²SCAN+rVV10, a gap as narrow as this crystal's is often half the real one, or less."]}, "run_times": {"this_property": ["r²SCAN single point, 2 runs (6 atoms): 4 s (75 k-points) and 11 s (320 k-points) on 4 vCPUs (AMD EPYC).", "r²SCAN single point with band energies, 2 runs (6 atoms, 196 k-points): 9 s (bands at 25 k-points) and 20 s (bands at 117 k-points) on 4 vCPUs (AMD EPYC).", "r²SCAN+SOC single point with band energies, 4 runs (6 atoms, 196 k-points): from 10 s (bands at 26 k-points) to 19 s (bands at 86 k-points) on 16 vCPUs (AMD EPYC), summing to 51 s.", "r²SCAN+SOC single point with band energies (6 atoms, 196 k-points, bands at 249 k-points): 3.1 min on 4 vCPUs (Intel Xeon).", "BoltzTraP2, band interpolation and Boltzmann transport, 4 runs (6 atoms, 7 bands): from 21 s to 43 s (both of those: 377 irreducible k-points) on 4 vCPUs (AMD EPYC), summing to 2.2 min.", "BoltzTraP2, band interpolation and search for valleys (6 atoms, 7 bands, 134 irreducible k-points): 10 s on 4 vCPUs (AMD EPYC).", "Together these used 39 vCPU-minutes."]}}